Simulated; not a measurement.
{"title": "Diffusion of Cd through C49 TiSi₂, by Si vacancies", "series": ["Cd in silicides, on a non-metal's site", "Guests in C49 TiSi₂, on the Si site"], "method": "Plane-wave PAW DFT in our DFT code, in a neutral periodic cell of the ideal crystal, of fixed size, at 0 K, with no zero-point energy or spin–orbit coupling. The learned potential PET-OMat-S 1.0 proposed starting structures, and gives none of the values. r²SCAN relaxed them with quicker settings: a 2×2×2 k-mesh, a smearing of 0.2 eV, coarser grids, larger cores for a host's late metals, and plane waves that fade out around 390 eV. r²SCAN's energies are single points at those structures, on a 5×5×5 mesh (interpolated from a coarser one) with that cutoff at 390 eV and a search for lower electronic and magnetic states, and are extrapolated from a smearing of 0.1 eV to none. PBEsol, RPBE and optB86b-vdW gave single points on the coarse mesh, with spin only where r²SCAN has moments and with those structures stretched to each one's own lattice, and take r²SCAN's correction for the mesh.", "search": "The potential found 31 forms and tried 78 paths between them. r²SCAN then made 19 relaxations, screened the saddles that could matter by single points, and made 7 climbing-image elastic bands, from bent starts. No saddle's vibrations were calculated. The search allows one vacancy, within 4.8 Å of the guest, and at most one host atom on a wrong site, so it leaves out clusters of vacancies. This is diffusion through the perfect lattice, while in a real film grain boundaries are often much faster.", "definitions": "The migration barrier is the highest saddle of the lowest path found on which the guest can travel without end, over the defect's lowest form. The pair has to travel as a whole, so the vacancy must also get round the guest, or leave it and come back. A binding energy is positive where the two attract. The activation energies are the highest saddle over the lone guest on its site, with and without the cost of making the vacancy, and hold at low temperature while few guests are paired. But where a vacancy costs less than the binding energy, most guests on these sites are paired in equilibrium, so the one with equilibrium vacancies counts from the pair, and equals the migration barrier. Clusters aren't allowed for. A guest that prefers another sort of site has to pay that difference too. A removed host atom goes to a reservoir at either of two limits. Each is where the host meets that pure element (hexagonal close-packed Ti; diamond-cubic Si) or, if that comes first, where the other element's vacancies cost nothing. Each method has its own limits, which are named as in r²SCAN. These are outer bounds, which ignore antisites, the host's other compounds and any that the guest would form. A relaxation volume is by how much the defect would swell the crystal at a fixed shape (which the bulk modulus also assumes), and directions are on the conventional cell's three axes.", "known_errors": "Against measurements, the main method's activation energies with equilibrium vacancies, taken at a pure element's chemical potential or midway between the two and not at these records' narrower limits, were 51% off on average (2.25 eV, and at worst 101% too high, for Mo in MoSi₂) for 10 cases in TiC, ZrC, NbC, NiAl, MoSi₂, TiSi₂, CoSi₂ and TiN, and 9 were too high. That misses our mark for the values. The other functionals erred alike. The cell's size and the search's limits explain a part. The rest, which wasn't tested, is probably that real samples are off stoichiometry, and diffuse by clusters of defects or along boundaries. So diffusion in a real film may be many decades faster. The barrier wasn't checked apart from the other terms. In tests, a final mesh 1.6 times as dense moved 9 barriers by 0.01 eV on average (0.4% of their size, and 0.03 eV at most), and 21 vacancies' formation energies by 0.03 eV on average (1.4% of their size, and 0.13 eV at most). Cells of twice the size moved 14 barriers by 0.09 eV on average (3.0% of their size, and 0.39 eV at most), and 12 vacancies' formation energies by 0.07 eV on average (2.3% of their size, and 0.29 eV at most). VASP in our DFT code's place moved 7 barriers by 0.01 eV on average (0.3% of their size, and 0.02 eV at most), and 4 vacancies' formation energies by 0.01 eV on average (0.3% of their size, and 0.02 eV at most). The search can miss a lower path or form. Of 53 routes that a test searched again, twice as hard and with other potentials, 4 ended with a saddle or a resting form over 0.1 eV lower, and 2 with one that much higher, by up to 23% of the barrier. Binding energies are less sure in proportion. The denser mesh moved 7 of them by 0.03 eV on average (9% of their size, and 0.06 eV at most), and the larger cells moved 10 by 0.04 eV (10%, and 0.14 eV at most).", "host": {"name": "C49 TiSi₂", "structure": "ZrSi₂ type (C49)", "space_group": "Cmcm (63)", "r²SCAN lattice constants, Å": [3.527, 13.514, 3.565], "r²SCAN bulk modulus, GPa": 139, "supercell": "120 sites, at least 13.2 Å from their images", "formation energy, eV per atom": {"r²SCAN": -0.55, "PBEsol": -0.67, "RPBE": -0.52, "optB86b-vdW": -0.57}, "r²SCAN mean Bader charges, e": {"Ti": 1.25, "Si": -0.62}, "r²SCAN chemical potentials, in eV from the pure elements'": {"Ti-rich (where Si vacancies cost nothing)": {"Ti": -0.25, "Si": -0.71}, "Si-rich": {"Ti": -1.66, "Si": 0.0}}}, "values": {"migration barrier, eV": {"r²SCAN": 0.73, "PBEsol": 0.63, "RPBE": 0.65, "optB86b-vdW": 0.62}, "vacancy's formation energy, eV": {"against pure Si": {"r²SCAN": 0.71, "PBEsol": 1.14, "RPBE": 0.69, "optB86b-vdW": 0.88}, "Ti-rich (where Si vacancies cost nothing)": {"r²SCAN": 0.0, "PBEsol": 0.14, "RPBE": 0.0, "optB86b-vdW": 0.03}, "Si-rich": {"r²SCAN": 0.71, "PBEsol": 1.14, "RPBE": 0.69, "optB86b-vdW": 0.88}}, "activation energy with equilibrium vacancies, eV": {"Ti-rich (where Si vacancies cost nothing)": {"r²SCAN": 0.86, "PBEsol": 0.77, "RPBE": 0.69, "optB86b-vdW": 0.65}, "Si-rich": {"r²SCAN": 1.57, "PBEsol": 1.78, "RPBE": 1.38, "optB86b-vdW": 1.49}}, "binding energy of the lowest pair, eV": {"r²SCAN": -0.12, "PBEsol": -0.01, "RPBE": -0.04, "optB86b-vdW": 0.0}, "activation energy at a fixed concentration of vacancies, eV": {"r²SCAN": 0.86, "PBEsol": 0.64, "RPBE": 0.69, "optB86b-vdW": 0.62}, "the path's highest hop that moves the guest": {"in which": "the guest moves 1.92 Å", "its top over the lowest pair, eV": {"r²SCAN": 0.34, "PBEsol": 0.37, "RPBE": 0.28, "optB86b-vdW": 0.32}}, "directions": "That barrier is for travel along [1 0 0] or any equivalent. A vacancy that goes further than 4.8 Å from the guest wasn't tried, and might open more directions at that barrier.", "migration barrier within the (0 1 0) plane or any equivalent (an upper bound), eV": {"r²SCAN": 0.77, "PBEsol": 0.66, "RPBE": 0.68, "optB86b-vdW": 0.65}, "migration barrier in all three dimensions (an upper bound), eV": {"r²SCAN": 2.16, "PBEsol": 2.16, "RPBE": 2.04, "optB86b-vdW": 2.11}, "agreement": "r²SCAN, PBEsol, RPBE and optB86b-vdW put the migration barrier from 0.62 to 0.73 eV, a spread of 15% of r²SCAN's value."}, "rates": {"about": "Each is log₁₀ of a rate in s⁻¹, as ν exp(−E/kT) with that functional's energy. ν is 5 THz, the frequency in a sine-shaped well of the limiting hop's r²SCAN height, length and mass. That leaves out the entropy and the number of equivalent hops, which can add two or more decades, and an error of 0.1 eV is 0.75 decades at 400 °C.", "one pair's passages over the highest saddle": {"100 °C": {"r²SCAN": 2.8, "PBEsol": 4.2, "RPBE": 3.9, "optB86b-vdW": 4.4}, "400 °C": {"r²SCAN": 7.2, "PBEsol": 8.0, "RPBE": 7.8, "optB86b-vdW": 8.1}, "800 °C": {"r²SCAN": 9.2, "PBEsol": 9.7, "RPBE": 9.7, "optB86b-vdW": 9.8}}}, "the lowest form, in r²SCAN": {"form": "The guest is on a site of Si, 0.29 Å from its centre. Empty site: Si (2.2 Å from the guest).", "guest's nearest atoms' distances, Å": {"Si": [2.58, 2.58, 2.79, 2.88, 2.92, 3.22, 3.23, 3.26, 3.27], "Ti": [2.72, 2.72, 2.88, 2.88]}, "guest's Bader charge, e": -0.11, "guest's Bader volume, Å³": 17.8, "guest's moment, μB": 0.0, "relaxation volume, Å³": 2.9, "atoms around the guest (x y z from it, Å)": "Si -2.00 0.01 1.63; Si 1.61 0.04 -2.02; Ti -0.29 -2.12 1.68; Ti 1.64 2.15 -0.29; Si -1.97 0.03 -1.99; Ti -0.21 -2.01 -2.05; Si 1.52 -2.44 -0.17; Ti -2.02 2.05 -0.20; Si -0.14 2.47 1.55; Si -1.95 -2.55 -0.21; Si 3.22 0.02 -0.13; Si -0.13 0.00 3.26; Si -0.21 2.59 -1.99"}, "the highest saddle, in r²SCAN": {"on a hop in which": "an atom of Si moves 2.25 Å", "that atom's nearest atoms' distances, Å": {"Ti": [2.47, 2.48], "Si": [2.59, 2.71, 2.75, 2.83, 2.87], "Cd": [2.74]}, "guest's nearest atoms' distances, Å": {"Si": [2.56, 2.6, 2.67, 2.74, 2.98, 2.99, 3.15, 3.19], "Ti": [2.75, 2.75, 2.8, 2.83]}, "guest's Bader charge, e": -0.16, "guest's Bader volume, Å³": 16.8, "guest's moment, μB": 0.0, "relaxation volume, Å³": 3.5, "atoms around the guest (x y z from it, Å)": "Si 1.71 0.04 -1.90; Si -1.83 0.02 1.85; Si -1.89 0.04 -1.88; Si 0.95 -0.06 2.57; Ti 1.74 2.13 -0.13; Ti -0.15 -2.12 1.75; Ti -0.11 -2.02 -1.94; Ti -1.93 2.07 -0.07; Si 1.62 -2.50 -0.07; Si -0.07 2.44 1.72; Si -1.85 -2.54 -0.09; Si -0.11 2.59 -1.85; Si 3.34 0.03 -0.02"}, "path": {"about": "Energies here are r²SCAN's with the quicker settings, over form A, which is the lowest with the final ones. These hops can be repeated without end, and each round advances the guest by 1.76 Å along [1 0 0] on average.", "forms": {"A": {"energy, eV": 0.0, "form": "The guest is on a site of Si, 0.29 Å from its centre. Empty site: Si (2.2 Å from the guest)."}, "B": {"energy, eV": 0.34, "form": "The guest is on a site of Si, 0.01 Å from its centre. Empty site: Si (3.6 Å from the guest)."}}, "hops": [{"from": "A", "to": "B", "in which": "an atom of Si moves 2.25 Å", "top, eV": 0.73}, {"from": "B", "to": "A", "in which": "an atom of Si moves 2.25 Å", "top, eV": 0.73}, {"from": "A", "to": "A", "in which": "the guest moves 1.92 Å", "top, eV": 0.34}]}, "run_times": ["r²SCAN relaxation of the perfect supercell, in our DFT code (120 atoms): 64 s on 16 vCPUs (AMD EPYC).", "r²SCAN single points at the full cutoff, on the fine mesh with a search for lower electronic states, and on the coarse mesh, in our DFT code, 9 runs (119 to 120 atoms): 25 to 40 s each on one H100.", "single points in PBEsol, RPBE, optB86b-vdW, in our DFT code, 4 runs (119 to 120 atoms): 9 to 37 s each on one H100.", "relaxations of a reference crystal or molecule in each functional, in our DFT code, 8 runs (2 to 8 atoms): 5 to 69 s each on 8 vCPUs (AMD EPYC, AMD EPYC 9755, Intel Xeon 6975P-C).", "a search for forms and paths with the learned potential PET-OMat-S 1.0, which only proposes structures (119 atoms): 690 s on 8 vCPUs (AMD EPYC).", "a stretch of the search for the lowest path, which is many r²SCAN relaxations and elastic bands, in our DFT code (119 atoms): 182 s on one H100.", "a search for single sites' forms with the learned potential PET-OMat-S 1.0, which only proposes structures, 2 runs (119 to 120 atoms): 124 to 196 s each on 4 vCPUs (AMD EPYC, Intel Xeon).", "r²SCAN relaxations of one site, in our DFT code, 2 runs (119 to 120 atoms): 157 to 323 s each on 8 vCPUs (AMD EPYC, AMD EPYC 9755)."]}